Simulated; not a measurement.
{"formula": "VF3", "space_group": "I4_1/a", "property": "Bader charges", "method": {"name": "r²SCAN+U (U = 1 eV on V), with Bader's analysis of the density", "program": "our DFT code", "known_error": "In our tests on over 100 crystals, our DFT code's and VASP's mean charges of an element differed by 0.01 e in the median, and by about 0.3 e at most, in perchlorates, where our DFT code's match a calculation with all the electrons."}, "notes": ["A Bader charge is not an oxidation state: in a salt it's usually smaller, and in an alloy it also counts how the atoms share the space.", "Our own script averages the atoms' charges, and gives any maximum of the density on a bond between two like atoms of a non-metal or metalloid to those atoms.", "The remaining notes are on the crystal's structure and ground state.", "In our tests on five chlorides and bromides, the gap in r²SCAN with a U was up to 1.5 eV too narrow. We have tested no fluoride, whose gap may be several eV too narrow.", "r²SCAN+U can choose the wrong magnetic order, or give one to a crystal that really has none.", "With a U, an order of the d orbitals can distort a crystal far more than it really does."], "values": {"mean_charges_e": {"V": 2.16, "F": -0.72}, "mean_basin_volumes_Å3": {"V": 7.8, "F": 14.6}}, "structure": {"origin_choice": 2, "cell": {"a": 7.322, "c": 10.391}, "sites": [["V", "8c", 0, 0, 0], ["F", "8e", 0, 0.25, 0.3107], ["F", "16f", 0.1863, 0.0622, 0.1213]], "relaxed_in": "r²SCAN+U (U = 1 eV on V)", "starting_structure": "a calculated one from the Open Quantum Materials Database"}, "ground_state": {"method": "r²SCAN+U", "program": "our DFT code", "energy_above_hull_meV_per_atom": 15, "magnetic_order": "ferromagnetic"}, "notes_on_the_results": {"notes": ["The basins leave out 26% of the cell, where the density is under 0.001 electrons per bohr³.", "The remaining notes are on the crystal's structure and ground state.", "The crystal's structure is within 0.1 Å of space group Fd-3m.", "The crystal's relaxation began in space group Fd-3m with 16 atoms in the primitive cell, and didn't keep that symmetry.", "The crystal lies 15 meV per atom above another structure of this formula, one from the Materials Project in space group R-3c."]}, "run_times": {"this_property": ["Our DFT code, r²SCAN+U single point with Bader charges (16 atoms, 144 k-points, spin-polarised): 24 s on 16 vCPUs (AMD EPYC)."]}}